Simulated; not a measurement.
{"formula": "Cs2U2O7", "space_group": "C2/m", "property": "lattice thermal conductivity", "of": {"temperature_K": 300}, "method": {"name": "the phonons' Boltzmann equation with three-phonon, four-phonon and isotope scattering, and wave-like tunnelling between branches, on forces from r²SCAN", "program": "The DFT code, phono3py 4.13 and FourPhonon 1.3, with our own scripts for the force constants", "known_error": "In our test of r²SCAN near 300 K on 7 crystals with such strongly damped phonons, it was typically a factor of 1.4 from the measured value, and mostly too low."}, "notes": ["The crystal is taken as perfectly ordered, and any mixing of its elements on one kind of site, as in a solid solution, would usually lower the conductivity, and greatly if their masses differ widely.", "The conductivity is a mean over directions, for the perfect lattice as it is at 0 K, whether or not that survives to this temperature.", "The force constants were fitted to the forces in 128 randomly displaced supercells, with Born charges found by perturbation theory with r²SCAN.", "The strongest bonds set the cubic forces' share, which says little of a loosely held atom.", "The carriers' medians are weighted by the heat that each mode carries, and that of the free path needn't be the product of the other two. These medians follow whichever modes still carry the heat, so more scattering can raise them.", "The carriers' speed along a direction is only its part that way, and the figures that name no direction are of the mean.", "Branches are counted from the lowest at each wavevector.", "The phonons' mesh has 910 wavevectors, and a listed mode's share of the heat is that of all its equivalent wavevectors together. The modes nearest Γ also stand for the longer waves that the mesh misses, so their shares, and those of the lowest frequencies, depend on the mesh. The four-phonon rates are sampled at random, so the lifetime and share of a mode that is scattered mostly that way can be far off.", "Tunnelling between branches is in the conductivity, and is left out of the shares of the heat and of the medians.", "Wavevectors q are in the reciprocal axes of the conventional cell.", "The vibrations are calculated without spin–orbit coupling, which can shift them with such heavy atoms.", "The remaining notes are on the crystal's structure and ground state.", "Where empty 5f levels set the gap, that in r²SCAN can be far narrower than a hybrid functional's, and we haven't tested it against measurement.", "With spin–orbit coupling a gap in r²SCAN is usually too narrow, so it needn't be nearer the real one than the gap without."], "caution": "Some of these results are doubtful; see the notes after them.", "values": {"conductivity_W_per_m_K": 1.4, "conductivity_by_axis_W_per_m_K": {"a": 1.8, "b": 1.8, "c": 0.89}, "principal_conductivities_W_per_m_K": [0.72, 1.8, 1.8], "isotopically_pure_conductivity_W_per_m_K": 1.4, "conductivity_in_100_nm_grains_W_per_m_K": 1.3, "conductivity_by_axis_within_one_100_nm_grain_W_per_m_K": {"a": 1.6, "b": 1.7, "c": 0.81}, "frequency_below_which_heat_is_carried_in_100_nm_grains_cm-1": {"50%": 108, "90%": 538}, "percent_of_heat_by_the_lowest_three_branches_in_100_nm_grains": 30, "lattice_thermal_diffusivity_mm2_per_s": 0.82, "isochoric_heat_capacity_MJ_per_m3_K": 1.74, "heat_carriers": {"median_free_path_nm": 2.7, "median_speed_km_per_s": 1.9, "median_lifetime_ps": 1.3, "percent_of_heat_capacity_that_carries_half_the_heat": 7.0}, "heat_carriers_along_the_best_direction": {"median_speed_km_per_s": 1.7, "median_lifetime_ps": 0.91, "percent_of_heat_capacity_that_carries_half_the_heat": 5.0}, "heat_carriers_along_the_worst_direction": {"median_speed_km_per_s": 1.5, "median_lifetime_ps": 2.6, "percent_of_heat_capacity_that_carries_half_the_heat": 0.47}, "frequency_below_which_heat_is_carried_cm-1": {"50%": 89, "90%": 530}, "percent_of_heat_by_frequency_cm-1": {"0 to 100": 52, "100 to 200": 20, "200 to 300": 5, "300 to 400": 9, "400 to 500": 4, "500 to 600": 3, "600 to 700": 0, "700 to 800": 4, "over 800": 4}, "percent_of_heat_by_branch": {"1": 8, "2": 14, "3": 12, "4": 2, "5": 2, "6": 4, "7 to 33": 58}, "modes_that_carry_the_most_heat": [{"branch": 3, "at": "q = (1/5, 0, −1/7)", "equivalent_wavevectors": 2, "frequency_cm-1": 24, "speed_km_per_s": 4.3, "lifetime_ps": 12, "percent_of_heat": 1.6}, {"branch": 3, "at": "q = (0, 1/13, 0)", "equivalent_wavevectors": 2, "frequency_cm-1": 25, "speed_km_per_s": 3.9, "lifetime_ps": 14, "percent_of_heat": 1.6}, {"branch": 3, "at": "q = (1/5, 0, 0)", "equivalent_wavevectors": 2, "frequency_cm-1": 23, "speed_km_per_s": 4.5, "lifetime_ps": 14, "percent_of_heat": 1.5}, {"branch": 2, "at": "q = (1/5, 1/13, 0)", "equivalent_wavevectors": 4, "frequency_cm-1": 17, "speed_km_per_s": 2.2, "lifetime_ps": 22, "percent_of_heat": 1.2}, {"branch": 3, "at": "q = (0, 0, 1/7)", "equivalent_wavevectors": 2, "frequency_cm-1": 19, "speed_km_per_s": 2.6, "lifetime_ps": 22, "percent_of_heat": 1.1}, {"branch": 3, "at": "q = (1/5, 1/13, 0)", "equivalent_wavevectors": 4, "frequency_cm-1": 31, "speed_km_per_s": 3.5, "lifetime_ps": 6.4, "percent_of_heat": 0.9}, {"branch": 2, "at": "q = (1/5, 1/13, −1/7)", "equivalent_wavevectors": 4, "frequency_cm-1": 18, "speed_km_per_s": 2.1, "lifetime_ps": 16, "percent_of_heat": 0.9}, {"branch": 3, "at": "q = (0, 1/13, 1/7)", "equivalent_wavevectors": 4, "frequency_cm-1": 28, "speed_km_per_s": 3.3, "lifetime_ps": 6.6, "percent_of_heat": 0.9}], "heat_capacity_weighted_anharmonic_linewidth_percent_of_frequency": 4.4, "cubic_forces_at_classical_thermal_displacements_percent_of_harmonic": 16, "four_phonon_percent_of_heat_carrying_phonons_scattering": 24, "tunnelling_percent_of_conductivity": 20}, "structure": {"cell": {"a": 14.574, "b": 4.338, "c": 7.552, "beta": 113.6}, "sites": [["Cs", "4i", 0.3977, 0, 0.5846], ["U", "4i", 0.1473, 0, 0.9917], ["O", "2a", 0, 0, 0], ["O", "4i", 0.089, 0, 0.7241], ["O", "4i", 0.1997, 0, 0.2591], ["O", "4i", 0.3094, 0, 0.0044]], "relaxed_in": "r²SCAN", "starting_structure": "a calculated one from the Materials Project"}, "ground_state": {"method": "r²SCAN", "program": "dft", "energy_above_hull_meV_per_atom": 7, "magnetic_order": "none"}, "notes_on_the_results": {"notes": ["The direction of the lowest principal value lies along the normal to a and b.", "The conductivity would be 36% higher without four-phonon scattering, and 2% lower in the relaxation-time approximation.", "Our own correction for the longest sound waves, which phono3py's mesh samples poorly, gives 5% of the conductivity.", "The grains' walls are taken to scatter every phonon. The conductivity in grains includes 0.28 W/(m K) of tunnelling, which was calculated again with the walls' scattering added to the modes' widths. The values by axis within one grain include tunnelling.", "Tunnelling isn't calculated again for the mean values without four-phonon scattering and with one isotope of each element, but is held at 0.28 W/(m K).", "By the fitted force constants, the lowest optical mode at Γ is 43 cm⁻¹, moving the atoms mostly along b, with 98% of its kinetic energy on Cs; and the lowest mode of the waves that double the cell, at q = (0, 0, 1/2), is 24 cm⁻¹, moving the atoms mostly along b, with 61% of its kinetic energy on U, 25% on Cs and 14% on O. Under 40 cm⁻¹ the fit can be off by tens of cm⁻¹, and can hide a weak instability. A mode can be low because its atoms are heavy, so these shares needn't show which atom is held most loosely.", "At 300 K its phonons are strongly damped. Heat then also shifts their frequencies, which is left out, and can change the value by a third or more.", "A separate calculation of its harmonic spectrum, by frozen waves, found no imaginary mode at its own wavevectors.", "The remaining notes are on the crystal's structure and ground state.", "The crystal lies 7 meV per atom above another structure of this formula, one built by analogy with a form of Ba₂U₂O₇, in space group Imma."]}, "run_times": {"this_property": ["Drawing of randomly displaced supercells: 1 s on 4 vCPUs (AMD EPYC).", "r²SCAN single point, 102 runs: from 22 s (44 atoms, 2×2×2 k-mesh) to 1.7 min (55 atoms, 12 k-points) on 16 vCPUs (AMD EPYC), summing to 75 min.", "r²SCAN single point, 30 runs: from 40 s (33 atoms, 2×2×2 k-mesh) to 1.8 min (55 atoms, 4 k-points) on 4 vCPUs (AMD EPYC), summing to 33 min.", "r²SCAN DFPT permittivity and Born charges with their ground state (11 atoms, 72 k-points, 288-point k-mesh for the field's response in a reduced basis, 480-point k-mesh for the sum of the electric susceptibility): 2.8 min on 16 vCPUs (AMD EPYC).", "phono3py and FourPhonon, phonon Boltzmann transport with three-phonon scattering and randomly sampled four-phonon processes, after a fit of force constants to given forces (11 atoms, 910 three-phonon q-points): 6.7 min on 16 vCPUs (AMD EPYC).", "Together these used 25 vCPU-hours."]}}